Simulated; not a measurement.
{"formula": "Nb12InGa3", "space_group": "Pmmm", "property": "plasma frequency and Fermi velocity", "method": {"name": "r²SCAN", "program": "The DFT code and BoltzTraP2 26.3.1", "known_error": "In our tests on 28 metals, its plasma frequencies missed the measured ones by 13% in the median and were mostly too high, most of all in the magnets Fe and FeSn, at 1.7 and 2.6 times the measured."}, "notes": ["BoltzTraP2 interpolated the bands from 6084 irreducible k-points. The sums over the Fermi surface are at 300 K, without spin–orbit coupling. The plasma frequency is Drude's, unscreened. All electrons are taken to have one mean free path λ, which isn't calculated. Correlations that make electrons heavier are left out."], "values": {"plasma_frequency_eV": 3.17, "rms_fermi_velocity_1e5_m_per_s": 2.16, "resistivity_times_mean_free_path_1e-16_ohm_m2": 11.8, "lowest_plasma_frequency_eV": 3.07, "highest_plasma_frequency_eV": 3.26, "resistivity_times_mean_free_path_along_best_axis_1e-16_ohm_m2": 11.3, "resistivity_times_mean_free_path_along_worst_axis_1e-16_ohm_m2": 12.3}, "structure": {"cell": {"a": 5.19, "b": 5.212, "c": 10.394}, "sites": [["Nb", "2i", 0.239, 0, 0], ["Nb", "2j", 0.2581, 0, 0.5], ["Nb", "2r", 0, 0.5, 0.1312], ["Nb", "2r", 0, 0.5, 0.3766], ["Nb", "4v", 0.5, 0.2477, 0.2578], ["In", "1f", 0.5, 0.5, 0], ["Ga", "1h", 0.5, 0.5, 0.5], ["Ga", "2q", 0, 0, 0.2497]], "relaxed_in": "r²SCAN", "starting_structure": "a calculated one from the Alexandria database"}, "ground_state": {"method": "r²SCAN", "program": "dft", "energy_above_hull_meV_per_atom": 45, "magnetic_order": "none"}, "notes_on_the_results": {"notes": ["The plasma frequency is 3.26 eV along b, 3.18 along c and 3.07 along a, with a root mean square of 3.17. On their own k-mesh, these sums have 1.45 states per eV and atom at the Fermi level.", "The resistivity times λ is 11.3 × 10⁻¹⁶ Ω m² along b, 11.8 along c and 12.3 along a, with a harmonic mean of 11.8."]}, "run_times": {"this_property": ["r²SCAN single point with band energies, 18 runs (16 atoms, 180 k-points): from 19 s (bands at 150 k-points) to 84 s (bands at 320 k-points) on 16 vCPUs, summing to 13 min.", "BoltzTraP2, band interpolation and Boltzmann transport, 5 runs (16 atoms, 14 bands): from 4 s (64 irreducible k-points) to 29 s (2,268 irreducible k-points) on 4 vCPUs, summing to 50 s.", "BoltzTraP2, band interpolation and Boltzmann transport (16 atoms, 14 bands, 6,084 irreducible k-points): 2.4 min on 32 vCPUs (AMD EPYC).", "Together these used 4.8 vCPU-hours."]}}